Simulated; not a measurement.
{"formula": "CaB4O7", "space_group": "Pmn2_1", "property": "point defect", "of": {"defect": "La on Ca's site"}, "method": {"name": "r²SCAN supercell at one k-point, searched from several starting structures in PBEsol, corrected for its size, and set against HSE06's band edges", "program": "VASP 6.6.1, with our DFT code for the band edges and the permittivity, and pydefect 0.10.1 for the correction"}, "notes": ["Charges from +1 to −3 were calculated, in a supercell of 120 atoms whose images lie 9.5 Å apart. There, at one mean-value k-point, away from Γ, VASP relaxed 19 defect structures with PBEsol, and then, with r²SCAN, the best at each charge that the defect held. A relaxation stops, often at its first step in the second functional, once it is predicted to gain under 4 meV more in the first or 8 meV in the second, and that gain is counted. One that runs out of steps may have up to 50 meV left. The size correction (after Kumagai and Oba) uses a static permittivity of 9.9 to 13.5 by axis.", "The remaining notes are on the crystal's structure and ground state.", "A real form can lie above another if it is made at high pressure or temperature. DFT can also misrank two forms, as r²SCAN puts rutile above anatase, and hcp Co above bcc.", "The gap in r²SCAN is typically 20 to 30% too narrow, by our tests."], "caution": "Some of these results are doubtful; see the notes after them.", "structure": {"cell": {"a": 10.583, "b": 4.367, "c": 4.192}, "sites": [["Ca", "2a", 0, 0.1955, 0], ["B", "4b", 0.1206, 0.6731, 0.4933], ["B", "4b", 0.2493, 0.8218, 0.0164], ["O", "2a", 0, 0.7831, 0.6033], ["O", "4b", 0.1336, 0.7229, 0.1529], ["O", "4b", 0.1378, 0.3522, 0.5704], ["O", "4b", 0.2251, 0.8629, 0.6571]], "relaxed_in": "r²SCAN", "starting_structure": "a calculated one from the Materials Project"}, "values": {"stable_charges": null, "transition_levels": null, "formation_energy_with_fermi_level_at_valence_band_top_eV": null, "formation_energy_with_fermi_level_in_mid_gap_eV": null}, "ground_state": {"method": "r²SCAN", "program": "our DFT code", "energy_above_hull_meV_per_atom": 6, "magnetic_order": "none"}, "notes_on_the_results": {"notes": ["The band edges are HSE06's, by our DFT code, 8.6 eV apart. Aligned by the mean electrostatic potential, HSE06's valence-band top lies 0.89 eV below r²SCAN's, and its conduction-band bottom 0.56 eV above r²SCAN's, whose gap is 7.13 eV with the supercell's settings. Unless it is said below, a deep level stays put while those edges move, so its depth changes by that edge's shift.", "The defect's levels aren't settled, since at a charge of −2 a run didn't finish or didn't settle.", "The study goes on without counting those runs of the defect, so none of the numbers below is settled. As the Fermi level rises through the gap, the defect's charge goes from +1 to −1, then −2. (+1/−1) lies 6.26 eV above the valence-band top and 2.32 eV below the conduction-band bottom. It takes more than one electron at once (negative U), and there the charge 0 lies 0.87 eV higher. (−1/−2) lies 8.14 eV above the valence-band top and 0.45 eV below the conduction-band bottom. A missing state could only deepen the donor level.", "At a charge of +1, it has 13 O at 2.49 to 3.03 Å, where Ca had 13 O at 2.42 to 3.10 Å. At a charge of −1, it has 12 O at 2.51 to 3.05 Å and 2 B at 2.57 Å, where Ca had 12 O at 2.42 to 3.10 Å. At a charge of −2, with one unpaired electron and 71% of the atoms' spin on one La, it has 12 O at 2.54 to 3.08 Å and 2 B at 2.59 Å, where Ca had 12 O at 2.42 to 3.10 Å.", "Formation energy, not settled: 0.27 eV with the Fermi level in mid-gap (−4.02 eV at the valence-band top and −0.53 eV at the conduction-band bottom), under the conditions of growth that favour the defect most, with chemical potentials, counted from the elements at 0 K, of −4.56 eV for La and −3.68 eV for Ca, in equilibrium with solid Ca₂B₆O₁₁ from the Materials Project, solid CaB₆O₁₀ from the Materials Project, solid B₆O from the Materials Project and solid CaLa₂B₁₀O₁₉ from the Materials Project. Where the energy is below zero, the defect would form until it had moved the Fermi level. These energies put the crystal 2 meV per atom above its competing phases of other formulas, which is within the functional's error, so it is taken as level with them, which narrows the chemical potentials' range or fixes them.", "At a charge of −2 the defect can capture a hole from the valence-band top, which frees 8.14 eV. Its luminescence isn't settled, since its levels aren't, so these numbers are only for information. The atoms then move, by 1.0 amu^½ Å in mass-weighted distance, and give 0.70 eV to phonons, so the emission peaks at 7.43 eV. Of that relaxation, 0.47 eV is the correction for the cell's size, mostly for the ions' polarisation beyond it. The motion and its forces are only those within the cell. By the forces that set off that motion, the phonons' mean energy is 107 meV, and so the Huang–Rhys factor is 6.6. That makes the band 0.65 eV wide at half its height in the cold, and 0.66 eV at 300 K. The two states' parabolas cross 19.6 eV up, which is the classical barrier to capture without light. Any error in HSE06's gap passes into these energies.", "At a charge of −2 at least one starting structure didn't settle, or rearranged the whole cell, and is left out. Where La has a partly filled d or f shell, its levels are less sure, since r²SCAN misplaces such a shell. At a charge of −3 a state with two unpaired electrons lay lowest in PBEsol, but had some of its charge in a band. So the one that was kept, with no unpaired electrons, may be an excited state, and that charge more stable than it seems.", "Each charge's spin was chosen at a k-point that splits degenerate levels, and in PBEsol unless another came close there, so a higher one may be the true one. This La has its usual valence at a charge of +1, so at −1 and −2 the last electrons may be trapped on the host's atoms beside it. Only the nearest neighbours are listed, so longer bonds may be left out.", "The remaining notes are on the crystal's structure and ground state.", "The crystal lies 6 meV per atom above another structure of this formula, one from the Materials Project in space group P2_1/c."], "on_the_method": {"known_error": "Twenty donors' levels were 0.15 eV from measured ones on average, but the seven deeper than 0.1 eV were 0.4 off and the worst 1.4; formation energies were 0.5 eV off for Schottky and Frenkel pairs, nearly all in halides, and a like calculation of neutral oxygen vacancies was 0.8 eV off."}}, "run_times": {"this_property": ["Our DFT code, r²SCAN single point (24 atoms, 60 k-points): 12 s on 4 vCPUs (AMD EPYC).", "Our DFT code, HSE06 single point with band energies (24 atoms, 36 k-points, bands at 2 k-points): 41 s on 16 vCPUs (AMD EPYC).", "Our DFT code, r²SCAN single point with band energies (24 atoms, 147 k-points, bands at 4 k-points): 20 s on 4 vCPUs (AMD EPYC).", "Our DFT code, r²SCAN DFPT Γ-point phonons, permittivity and Born charges with their ground state (24 atoms, 60 k-points, further k-points of its own for the field's response): 46 s on 16 vCPUs (AMD EPYC).", "pydefect, finite-size charge corrections, 22 runs: 2 to 3 s each on 4 vCPUs (AMD EPYC), summing to 55 s.", "Its runs, timed or not, include those on the perfect crystal, and any on an element, but not those behind its hull of competing phases."]}}